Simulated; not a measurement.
{"material": "Al0.75Sc0.25N with Ga on 8.33% of the cation sites, as a (0001) film at -2% biaxial strain", "series": ["Al0.75Sc0.25N with 4 X on cation sites, in a cell of 48 formula units, as a film at -2% strain: the element X changes", "Al0.75Sc0.25N with 4 Ga on cation sites, in a cell of 48 formula units, as a film: the strain changes", "Al0.75Sc0.25N with n Ga on cation sites, in a cell of 48 formula units, as a film at -2% strain: the number n changes"], "method": "Plane-wave PAW DFT in our DFT code, with static nuclei, in a neutral periodic cell of 48 formula units, Al32Sc12Ga4N48. Structures were searched with the learned potential PET-MAD, which also proposed the steps, and relaxed on r²SCAN+rVV10's forces at the k-point (¼, ¼, ¼). Values in r²SCAN, PBEsol and LDA are each relaxed again in that functional, on its own lattice, and HSE06's are single points on the r²SCAN+rVV10 structures. Energies, gaps and charges are taken on four k-points that include Γ, after a search for lower electronic states, which also tries spin in the main method, and in the others if the gap is narrow. A gap is between the last filled and the first empty level there, a defect's included. The smooth cutoff is centred at 570 eV, or 510 eV in HSE06. The film is a bulk cell with no surfaces, whose plane is held at this strain from the same composition's stress-free wurtzite phase (positive is tensile). Its height is free. The cations are in one fixed quasi-random arrangement. Coordinations are Hoppe's effective ones, with their weighted bond lengths. The layered structure is the wurtzite's own cell, relaxed with each column's mean buckling held at zero, so it needn't be a minimum. Two cells' levels are lined up by the mean electrostatic potential at their N atoms. There is no vibrational, surface or interface energy.", "known_errors": ["The checks against measurements give mean differences, for r²SCAN+rVV10 unless another method is named. Our marks were set beforehand. A value's is in brackets, and changes between compositions or stresses have to be within 50% of their size, with 80% going the right way.", "The lattice constant a, against AlScN and GaScN films: 0.8% off on 13 values (mark 1%); the changes are 31% off; 9 of 9 go the right way. This met our marks.", "The ratio c/a, against AlScN, AlBN, GaScN and ZnMgO films: 0.9% off on 20 values (mark 1.5%); the changes are 33% off; 12 of 12 go the right way. This met our marks.", "The HSE06 gap, against AlScN, AlBN, AlYN and ZnMgO films: 12% off on 13 values (mark 10%); the changes are 39% off; 7 of 8 go the right way. This missed our marks.", "The dopant's share past which rock salt is lower than wurtzite, against where it first appears in films: 33% off on 4 values (mark 25%). This missed our marks. It's 49% against 35 to 40% in AlScN, 37% against 58% in ZnMgO, and 19% against 30% in AlCrN.", "Other dopants weren't checked, nor the effects of vacancies or strain.", "VASP's r²SCAN+rVV10 differs by 1% on 7 energies (of 339 meV per formula unit on average).", "In undoped crystals, on 33 energies (of 350 meV per formula unit on average), the differences from the RPA are 3% for r²SCAN+rVV10, 5% for r²SCAN, 9% for PBEsol, 6% for LDA and 4% for HSE06.", "A doped cell's stress-free phases are searched twice, the second time harder. So a lower form may remain.", "Another quasi-random arrangement of the dopants changed 36 energies between phases by 5% on average, and 27 meV per formula unit at most."], "energy_over_the_wurtzite_phase_meV_per_formula_unit": {"layered hexagonal (held flat)": {"r²SCAN+rVV10": 463.5, "r²SCAN": 468.7, "PBEsol": 420.0, "LDA": 426.2, "HSE06": 460.2, "methods_agree_on_the_sign": "yes"}}, "lowest_of_these": {"r²SCAN+rVV10": "wurtzite", "r²SCAN": "wurtzite", "PBEsol": "wurtzite", "LDA": "wurtzite", "HSE06": "wurtzite"}, "changes": {"from": "Al0.75Sc0.25N with Ga on 8.33% of the cation sites, as a (0001) film at 0% biaxial strain", "the layered hexagonal (held flat) phase's energy over the wurtzite phase's, in meV per formula unit": {"r²SCAN+rVV10": 156.0, "r²SCAN": 152.8, "PBEsol": 152.6, "LDA": 159.2, "HSE06": 153.3, "methods_agree_on_the_sign": "yes"}, "the wurtzite phase's gap, in eV": {"r²SCAN+rVV10": 0.13, "r²SCAN": 0.12, "PBEsol": 0.17, "LDA": 0.19, "HSE06": 0.15, "methods_agree_on_the_sign": "yes"}, "the wurtzite phase's last filled and first empty levels, in eV": {"HSE06": [-0.2, -0.04]}}, "phases": {"wurtzite": {"search": "PET-MAD relaxed 17 starts, of which 17 kept this phase, and r²SCAN+rVV10 refined 1.", "r²SCAN+rVV10": {"a_A": 3.159, "c_A": 5.122, "c_over_a": 1.621, "mean_u": 0.381, "least_and_most_buckling_of_a_column_A": [0.42, 0.69], "volume_per_cation_site_A3": 22.13, "by_element": {"Al": {"coordination": 4.0, "bond_A": 1.886, "bader_charge_e": 2.5}, "Ga": {"coordination": 4.0, "bond_A": 1.941, "bader_charge_e": 1.64}, "Sc": {"coordination": 4.0, "bond_A": 2.054, "bader_charge_e": 1.87}, "N": {"coordination": 3.8, "bond_A": 1.918, "bader_charge_e": -2.27}}, "mean_stress_in_the_plane_GPa": -7.5}, "r²SCAN": {"a_A": 3.162, "c_A": 5.132}, "PBEsol": {"a_A": 3.164, "c_A": 5.123}, "LDA": {"a_A": 3.14, "c_A": 5.078}, "gap_eV": {"r²SCAN+rVV10": 4.07, "r²SCAN": 4.09, "PBEsol": 3.63, "LDA": 3.62, "HSE06": 4.97}}, "layered hexagonal (held flat)": {"r²SCAN+rVV10": {"a_A": 3.159, "c_A": 4.628, "c_over_a": 1.465, "mean_u": 0.5, "least_and_most_buckling_of_a_column_A": [0.0, 0.0], "volume_per_cation_site_A3": 20.0, "by_element": {"Al": {"coordination": 3.2, "bond_A": 1.793, "bader_charge_e": 2.52}, "Ga": {"coordination": 3.1, "bond_A": 1.814, "bader_charge_e": 1.7}, "Sc": {"coordination": 4.0, "bond_A": 1.998, "bader_charge_e": 1.84}, "N": {"coordination": 3.1, "bond_A": 1.828, "bader_charge_e": -2.28}}, "mean_stress_in_the_plane_GPa": -42.2}, "r²SCAN": {"a_A": 3.162, "c_A": 4.657}, "PBEsol": {"a_A": 3.164, "c_A": 4.603}, "LDA": {"a_A": 3.14, "c_A": 4.543}, "gap_eV": {"r²SCAN+rVV10": 2.25, "r²SCAN": 2.3, "PBEsol": 1.79, "LDA": 1.71, "HSE06": 3.02}, "last_filled_and_first_empty_levels'_shifts_from_the_wurtzite_phase_eV": {"HSE06": [1.56, -0.39]}}}, "r²SCAN+rVV10_structure_of_the_wurtzite_phase": {"cell_A": [[9.477, 0.0, 0.0], [0.0, 10.943, 0.0], [0.0, 0.0, 10.244]], "fractional_positions": {"Al": "0.9995 0.0036 0.9982; 0.1611 0.2510 0.0034; 0.9985 0.1634 0.2497; 0.1624 0.4124 0.2479; 0.9935 0.0014 0.5012; 0.1543 0.2527 0.4979; 0.9950 0.1665 0.7505; 0.9993 0.4987 0.9980; 0.1578 0.9213 0.2578; 0.9949 0.4985 0.5028; 0.1573 0.7530 0.5046; 0.9917 0.6659 0.7468; 0.1590 0.9186 0.7458; 0.3295 0.1731 0.2606; 0.5024 0.4103 0.2569; 0.5082 0.2490 0.4967; 0.3317 0.4966 0.0087; 0.5022 0.7495 0.9962; 0.5060 0.9216 0.2574; 0.5091 0.7514 0.5053; 0.5049 0.9144 0.7445; 0.8364 0.2467 0.9986; 0.6698 0.1617 0.2580; 0.6742 0.9978 0.5017; 0.8341 0.2485 0.5026; 0.6738 0.1627 0.7445; 0.8367 0.7494 0.9951; 0.8381 0.9200 0.2520; 0.6747 0.5017 0.5043; 0.8339 0.7512 0.5035; 0.6753 0.6719 0.7502; 0.8388 0.9161 0.7470", "Ga": "0.1590 0.4148 0.7543; 0.0005 0.6697 0.2543; 0.8367 0.4149 0.7514; 0.6679 0.5035 0.9986", "Sc": "0.1549 0.7500 0.9954; 0.3306 0.9982 0.0087; 0.5046 0.2524 0.0067; 0.3329 0.9970 0.4851; 0.3288 0.1640 0.7407; 0.5062 0.4157 0.7452; 0.3337 0.6718 0.2464; 0.3285 0.4965 0.4889; 0.3328 0.6697 0.7462; 0.6732 0.9953 0.9957; 0.8362 0.4127 0.2476; 0.6695 0.6728 0.2466", "N": "0.0003 0.0027 0.1867; 0.1621 0.2476 0.1909; 0.9955 0.1639 0.4364; 0.1451 0.4116 0.4308; 0.9975 0.0045 0.6867; 0.1475 0.2523 0.6821; 0.9999 0.1680 0.9383; 0.1651 0.4161 0.9470; 0.0123 0.5061 0.1813; 0.1593 0.7633 0.1953; 0.9966 0.6639 0.4460; 0.1459 0.9124 0.4400; 0.9991 0.5038 0.6876; 0.1484 0.7556 0.6912; 0.9837 0.6548 0.9297; 0.1560 0.9253 0.9296; 0.3316 0.0036 0.2226; 0.5022 0.2442 0.2104; 0.3294 0.1851 0.4468; 0.5181 0.4134 0.4426; 0.3325 0.9830 0.6890; 0.5142 0.2396 0.6803; 0.3234 0.1733 0.9439; 0.4959 0.4267 0.9450; 0.3338 0.4845 0.1989; 0.5011 0.7689 0.1785; 0.3330 0.6836 0.4541; 0.5195 0.9103 0.4398; 0.3234 0.4934 0.6868; 0.5167 0.7530 0.6879; 0.3396 0.6599 0.9549; 0.4984 0.9072 0.9277; 0.6696 0.0003 0.2003; 0.8321 0.2349 0.1842; 0.6721 0.1626 0.4431; 0.8332 0.4140 0.4507; 0.6723 0.9976 0.6904; 0.8343 0.2467 0.6877; 0.6788 0.1704 0.9278; 0.8368 0.4120 0.9465; 0.6553 0.4954 0.1878; 0.8449 0.7612 0.1801; 0.6707 0.6657 0.4488; 0.8352 0.9146 0.4396; 0.6803 0.5113 0.6887; 0.8351 0.7540 0.6881; 0.6694 0.6725 0.9393; 0.8501 0.9096 0.9316"}}, "run_times": ["one phase's search with PET-MAD, and its r²SCAN+rVV10 relaxations in our DFT code, 2 runs (96 atoms): 196 to 245 s each on 8 vCPUs (AMD EPYC).", "one phase's r²SCAN+rVV10 relaxations in our DFT code as a clamped film, with starts and steps from PET-MAD (96 atoms): 130 s on 8 vCPUs (AMD EPYC).", "one route's r²SCAN+rVV10 relaxations and elastic bands in our DFT code, with starts and steps from PET-MAD (96 atoms): 541 s on 8 vCPUs (AMD EPYC).", "r²SCAN+rVV10 single points in our DFT code, with a search for lower electronic states and Bader charges (96 atoms): 375 s on 8 vCPUs (AMD EPYC).", "the phases, bands and saddle relaxed again in r²SCAN, in our DFT code, with steps from PET-MAD (96 atoms): 718 s on 8 vCPUs (Intel Xeon).", "r²SCAN single points in our DFT code, with a search for lower electronic states (96 atoms): 461 s on 8 vCPUs (Intel Xeon).", "the phases, bands and saddle relaxed again in PBEsol, in our DFT code, with steps from PET-MAD (96 atoms): 309 s on 8 vCPUs (Intel Xeon).", "PBEsol single points in our DFT code, with a search for lower electronic states (96 atoms): 58 s on 8 vCPUs (Intel Xeon).", "the phases, bands and saddle relaxed again in LDA, in our DFT code, with steps from PET-MAD (96 atoms): 1,495 s on 8 vCPUs (Intel Xeon).", "LDA single points in our DFT code, with a search for lower electronic states (96 atoms): 89 s on 8 vCPUs (Intel Xeon).", "HSE06 single points in our DFT code, with a search for lower electronic states (96 atoms): 25 s on one H100."]}